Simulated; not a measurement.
{"formula": "Cu3Ni4NbO12", "space_group": "Im-3", "property": "relaxed structure and formation energy", "method": {"name": "r²SCAN+U (U = 3 eV on Cu and 2.4 eV on Ni)", "program": "dft", "known_error": "On oxides, oxysalts and halides of mono- and divalent Cu in our tests, each left out of the fit of its elements' energies, it missed measured formation enthalpies by 0.02 eV per atom on average. Its competing phases and elements may have used any of our builds. Put on one zero, their energies agreed within 0.13 meV per atom in nine of ten, but about one magnetic run in fifty ended in another state."}, "notes": ["A learned potential took the relaxation's first steps, and DFT finished it. No distortion of lower symmetry was looked for, except any that an order of spins or orbitals brings, so the crystal may be unstable against one.", "The hull is built from a list of measured and predicted phases of these elements, in the same method. Most of those were relaxed by a learned potential and then loosely by DFT, which in a few left the potential's cell as it was.", "The energies of the metals with a U, and of O₂, F₂ and Cl₂, each have a shift that is fitted to measured formation enthalpies.", "The states at the Fermi level are averaged over about 0.1 eV.", "The formation energy is relative to Cu's fitted energy, Ni's fitted energy, bcc Nb and O₂'s fitted energy.", "Our list of phases has no other structure of this formula, so none was compared.", "r²SCAN+U can choose the wrong magnetic order, or give one to a crystal that really has none."], "caution": "Some of these results are doubtful; see the notes after them.", "values": {"formation_energy_eV_per_atom": -1.098, "energy_above_hull_meV_per_atom": 180, "band_gap_eV": 0.0, "states_at_fermi_level_per_eV_per_atom": 0.2, "unenhanced_sommerfeld_coefficient_mJ_per_K2_per_mol_of_atoms": 0.47, "density_g_per_cm3": 6.48, "volume_Å3_per_atom": 9.1, "magnetic_order": "ferromagnetic", "kind_of_order_is_decided_in_this_method": true, "net_moment_μB_per_formula_unit": 6.0, "dimensions_of_bonding": 3, "is_polar": false, "nearest_neighbours_Å": {"Ni–O": 1.9, "Cu–O": 1.93, "Nb–O": 2.37}, "neighbours": {"Cu": "4 O at 1.93 Å [CuO₄ square, angles 76 to 104°]", "Ni": "6 O at 1.90 Å [NiO₆ octahedron, angles 83 to 97°]", "Nb": "12 O at 2.37 Å [NbO₁₂ icosahedron]", "O": "2 Ni at 1.90 Å, 1 Cu at 1.93 Å and 1 Nb at 2.37 Å"}, "shortest_distances_of_other_pairs_Å": {"Cu–Ni": 3.09, "Ni–Nb": 3.09, "Cu–Cu": 3.57, "Cu–Nb": 3.57, "Ni–Ni": 3.57}, "lowest_mixture_of_other_formulas": [{"formula": "Ni7O8", "space_group": "Fm-3m", "share_of_atoms": 0.375, "formation_energy_eV_per_atom": -1.166, "structure_is_from": "our own calculations"}, {"formula": "CuO", "space_group": "C2/c", "share_of_atoms": 0.3, "formation_energy_eV_per_atom": -0.813, "structure_is_from": "the Materials Project"}, {"formula": "NiNb2O6", "space_group": "Pbcn", "share_of_atoms": 0.225, "formation_energy_eV_per_atom": -2.65, "structure_is_from": "the Materials Project"}, {"formula": "O2", "share_of_atoms": 0.1}], "energy_above_that_mixture_meV_per_atom": 180}, "structure": {"cell": {"a": 7.14}, "sites": [["Cu", "6b", 0, 0.5, 0.5], ["Ni", "8c", 0.25, 0.25, 0.25], ["Nb", "2a", 0, 0, 0], ["O", "24g", 0, 0.1667, 0.287]], "relaxed_in": "r²SCAN+U (U = 3 eV on Cu and 2.4 eV on Ni)", "before_relaxation": {"source": "a calculated one from the Open Quantum Materials Database", "space_group": "Im-3", "cell": {"a": 7.156}, "sites": [["Cu", "6b", 0, 0.5, 0.5], ["Ni", "8c", 0.25, 0.25, 0.25], ["Nb", "2a", 0, 0, 0], ["O", "24g", 0, 0.162, 0.2932]]}}, "notes_on_the_results": {"notes": ["Through its 4 O, Cu shares edges with 2 Nb, and corners with 8 Ni. Through its 6 O, Ni shares faces with 2 Nb, and corners with 6 Cu and 6 Ni (Ni–O–Ni 140°). Through its 12 O, Nb shares faces with 8 Ni, and edges with 6 Cu.", "The Ni ions lie on a symmetry axis and, by a rough count from the net moment, may have their d level partly filled, and no run started from a Jahn–Teller distortion that alternates from ion to ion. So r²SCAN+U could have missed a gap that needs such a distortion, or an order of the orbitals or charges.", "Occupations of the d shells' natural orbitals, out of 1 for each spin, with U = 3 eV on Cu and 2.4 eV on Ni: Cu, majority 0.99 × 3, 0.98, 0.94 and minority 1.00 × 2, 0.99, 0.98, 0.43; Ni, majority 1.00, 0.99 × 2, 0.82 × 2 and minority 1.00, 0.99 × 2, 0.28 × 2.", "The electrons with a U may settle in several states, and this is the lowest that a search found in this cell.", "The crystal comes out as a metal with its U, which suits insulators: a U favours moments, and an order of charges or orbitals that would open a gap can be missed."]}, "run_times": {"relaxation_and_ground_state": ["The learned potential PET-OMat, first guess at the structure, which DFT may not use (20 atoms): 10 s on 4 vCPUs (AMD EPYC).", "r²SCAN+U single point, 20 runs (20 atoms): from 9 s (3×3×3 k-mesh, spin-polarised, light settings) to 2.1 min (4×4×4 k-mesh, spin-polarised) on 4 vCPUs (AMD EPYC), summing to 13 min.", "r²SCAN+U single point, 7 runs (spin-polarised): from 15 s (20 atoms, 6×6×6 k-mesh, light settings) to 1.7 min (40 atoms, 108 k-points, light settings) on 16 vCPUs (AMD EPYC), summing to 5.2 min.", "r²SCAN+U search for the lowest filling of the orbitals, 3 runs (20 atoms, 3×3×3 k-mesh, spin-polarised, light settings): 13 to 38 s each on 4 vCPUs (AMD EPYC), summing to 87 s.", "r²SCAN+U relaxation, 3 runs (20 atoms, 6×6×6 k-mesh, spin-polarised): from 19 s to 44 s (both of those: 5 steps) on 16 vCPUs (AMD EPYC), summing to 84 s.", "r²SCAN+U single point (20 atoms, 4×4×4 k-mesh, spin-polarised): 60 s on 4 vCPUs (AMD EPYC).", "r²SCAN+U single point (20 atoms, 6×6×6 k-mesh, spin-polarised, light settings): 4.2 min on 16 vCPUs (AMD EPYC).", "r²SCAN+U single point with band energies, 2 runs (20 atoms, 8×8×8 k-mesh, spin-polarised): 19 s (bands at 38 k-points) and 24 s (bands at 90 k-points) on 16 vCPUs (AMD EPYC).", "Together these used 4.1 vCPU-hours."]}}